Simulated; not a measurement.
{"film": "amorphous Ga–Zn oxide (Ga:Zn = 1:1)", "defect": "an oxygen vacancy", "series": "Oxygen vacancies in amorphous Ga–Zn oxide (Ga:Zn = 1:1), from site to site", "method": "Plane-wave PAW DFT in our DFT code, at the one k-point (¼, ¼, ¼) and at the film's own fixed lattice. r²SCAN found the structures, with the middle of a smooth cutoff at 330 eV in the searches and then at 540 eV. HSE06, DD-PBE0 and HISS are single points at those structures, at 510 eV. DD-PBE0 has 1/ε∞ = 0.306 of exact exchange, by the film's calculated ε∞, and HISS is a double range-separated hybrid. An even number of electrons was relaxed without spin, and then tested for a lower magnetic state in r²SCAN, but in the hybrids only at saddles with a narrow gap. \"HSE06, relaxed\" is no single point, but has each structure converged again in HSE06. At each charge DFT relaxed starting structures about the site, and for a full shell that stayed there a learned potential proposed more. The lowest form at the site was taken, which needn't be the lowest in the cell. Where hops were searched, it then settled, step by step, into any lower minimum that it reaches with its electrons kept, either over less than 0.2 eV or, if that minimum is no hop away, by a way no higher than its lowest hop. Values are for the settled form unless they say otherwise. A vacancy lies at that O site of the perfect film which is left over when all O are matched to those by the least movement, so it can move while trapped electrons stay on some of the same metals. An ionised one often settles at another site, and its main level then includes that move. Annealing, which wasn't done, would let an ionised one find lower sites and the glass close up further about it, and so raise its levels. A formation energy has the Fermi level at the conduction edge, counts O from ½O₂ and H from ½H₂ at rest, and has Kumagai and Oba's correction for a charge's images. A level (q/q′) is the Fermi level at which those charges tie. Levels are counted from the same method's conduction edge in the perfect cell, with its atoms at rest, so a negative one is in the gap and a positive one in the band. That edge is at Γ, from a 2×2×2 mesh. Electrons that spread over more than a quarter of the atoms are the band's, and give no value. Atoms' shares and charges, lengths and harmonic wavenumbers are r²SCAN's. A free energy adds the ideal gas and three modes for each atom that comes or goes, and no other change in the film's vibrations or edges. To see whether the glass itself had relaxed, each full shell's form was undone, with any missing O put back in the best of up to 25 holes. A form one hop away wasn't, and may include such a gain. It's the end of one of the lowest few hops, and others may end lower. In, Ga and Zn count as bonded to O within 2.65, 2.35 and 2.5 Å, and to H within 2.45, 2.2 and 2.25. A bond to O is broken or made if it passes that by 0.15 Å on both sides. Coordinates are in Å from the O, the vacant site, the H or the middle of two H.", "film's_making": "The film is modelled by 8 cubic, periodic and stoichiometric cells of 162 atoms, with no surface and no hydrogen of their own. A learned potential cooled each from a melt, at 10 K/ps from 1,900 to 700 K, at no pressure. r²SCAN relaxed the cells to zero pressure, though a cube keeps a shear stress of about 1 GPa, and aged them: it put a vacancy (neutral, and +2) or a proton at each O, or a hydride beside each metal atom, relaxed, undid that and relaxed again, and kept any form that was over 0.04 eV lower with no O–O or metal–metal bond. A wider search can still find lower ones. A sputtered or ALD film isn't made so, and its structure may differ.", "known_errors": "At 34 sites r²SCAN's search was repeated with twice the effort and another seed. Of their 60 forms, 49 kept their energy within 0.05 eV. Seven came out lower, by up to 0.4 eV (about 30% of r²SCAN's gap), and four higher, by up to 0.75. Forms in five compositions were relaxed again in cells eight times as large, in r²SCAN at the lower cutoff and with no new search. Some bare vacancies then gave their electrons to the band, and fell by 0.4 to 1.5 eV (30% of r²SCAN's gap or more), so the small cell can hold forms that a film wouldn't. They were all three neutral ones whose filled level lay within 0.3 eV of the conduction edge, three of 13 from there to 0.7, and seven of nine at +1 within 0.6, but none of 13 deeper forms. With electrons kept at the defect, 39 levels moved by 0.05 eV (root mean square; 4% of that gap), and 81 formation energies by 0.06, but 20 others, in which more than five atoms move over 0.5 Å, by 0.18 (15%). At the same structures, 16 r²SCAN levels differed in VASP by 0.04 eV, and 40 formation energies by 0.07 (root mean squares; 3 and 5% of the gap). From each method's conduction edge, 29 levels lay on average 0.57 eV higher in r²SCAN than in the RPA with G₀W₀'s edge, and 0.40 higher in HSE06 (19 and 14% of G₀W₀'s gap). DD-PBE0's and HISS's differed from the RPA's by 2 and 5% of it (root mean squares), though their gaps are 17% wider. Where the ionised vacancy barely stays at its site, how far it settles depends on the search. ", "lab_check": "We found no measured thermodynamic level or formation energy of this defect in an amorphous film, so those and their trends with composition are unchecked. In crystalline ZnO, each method makes the vacancy deep, with no stable +1 charge, as is observed. Its filled level's depth there was 32% (1.0 eV) less than its absorption peak's energy in HSE06, which misses our bar of 0.8 eV, and 9 to 11% less in DD-PBE0 and HISS. With no bar set, 53 neutral vacancies' filled levels in amorphous InGaZnO₄ were compared with the mean optical depths of states in two sorts of transistor, which were put down to vacancies only by comparison with DFT. On average HSE06's were 17 and 31% too shallow, DD-PBE0's 36 and 13% too deep, and HISS's within 15%. HSE06's gap of amorphous InGaZnO₄ is 21% under measured ones, and DD-PBE0's and HISS's are 8 to 9% over.", "cell": {"atoms": "Ga36 Zn36 O90", "side_Å": 12.64, "film's_density_g/cm³": 5.17}, "site": "cell 4, site 72 (Ga2Zn), an O that was chosen at random, apart from its cell's others", "that_O_in_the_perfect_film": {"its_metals_(and_how_many_O_each_has)": "Ga at 1.85 Å (4 O), Ga at 1.89 Å (4 O), Zn at 1.97 Å (4 O)", "Bader_charge_e": -1.34, "electron's_potential_energy_over_the_mean_at_O_eV": -0.13, "atoms_within_3.5_Å_xyz": "O 0.00 0.00 0.00; Ga -1.64 0.73 -0.45; Ga 1.29 -0.73 1.17; Zn 1.10 1.38 -0.88; Zn -1.41 -1.17 1.83; O -0.21 1.38 -2.29; O -2.61 0.12 0.98; O 2.45 0.68 1.25; O 0.36 -0.86 2.74; O 1.87 -2.27 0.48; O -2.53 -0.05 -1.92; O -1.93 2.55 -0.68; O 1.08 3.15 0.07; Ga -1.09 0.06 -3.16; O -0.86 -3.00 1.27; Zn 0.53 -3.41 -0.23"}, "cell's_gap_eV": {"r²SCAN": 1.6, "HSE06": 2.83, "DD-PBE0": 4.1, "HISS": 3.76, "HSE06, relaxed": 2.86}, "calculated_static_permittivity_in_the_correction": 10.8, "charges": [{"charge": "+2", "starting_structures": "27, of which 2 went to another place or bonding", "has_settled_at_another_O_site": {"its_metals_(and_how_many_O_each_has)": "Ga at 1.82 Å (4 O), Ga at 1.94 Å (5 O), Zn at 1.96 Å (5 O)", "Bader_charge_e": -1.3, "electron's_potential_energy_over_the_mean_at_O_eV": -0.05}, "from_the_chosen_site_Å": 5.47, "film's_change": {"furthest_move": "O by 2.21 Å", "move_over_0.5_Å": "15 O, 9 Zn and 4 Ga", "bonds_broken": "4 Ga–O and 13 Zn–O", "bonds_made": "4 Ga–O and 11 Zn–O"}, "atoms_within_3.5_Å_xyz": "O -0.82 1.56 -0.73; O -0.27 -0.45 1.92; Zn 0.48 1.85 0.77; Ga -1.88 0.09 -0.94; Ga 0.62 -2.00 1.36; O -1.06 -1.24 -2.02; O 2.24 1.11 1.03; O -2.73 -0.52 0.57; Ga -1.92 -1.34 2.01; O -1.06 -2.88 1.52; O 0.05 2.23 2.67", "formation_energy_eV": {"r²SCAN": 3.83, "HSE06": 4.15, "DD-PBE0": 5.16, "HISS": 4.83, "HSE06, relaxed": 4.18}, "of_which_the_images'_correction_in_r²SCAN_eV": 0.31, "formation_energy_at_the_chosen_site,_before_it_settles_eV": {"r²SCAN": 4.0, "HSE06": 4.36, "DD-PBE0": 5.41, "HISS": 5.16, "HSE06, relaxed": 4.39}}, {"charge": "+1", "starting_structures": "3, of which 1 gave electrons to the conduction band", "trapped_electrons": {"of_the_highest_filled_level": "Ga with 3 O has 26% (and gains 0.46 e), Ga with 4 O has 8% (and gains 0.10 e), Zn with 4 O has 7% (and gains 0.09 e)", "closest_of_those_metals": "Ga–Zn at 2.69 Å, against 2.81 in the perfect film"}, "film's_change": {"furthest_move": "Zn by 1.03 Å", "move_over_0.5_Å": "2 Zn, 1 O and 1 Ga", "bonds_broken": "1 Ga–O and 3 Zn–O", "bonds_made": "2 Zn–O"}, "trapped_electrons'_Kohn–Sham_level_eV": {"r²SCAN": -0.55, "HSE06": -1.11, "DD-PBE0": -2.18, "HISS": -1.61, "HSE06, relaxed": -1.17}, "formation_energy_eV": {"r²SCAN": 4.86, "HSE06": 5.02, "DD-PBE0": 5.65, "HISS": 5.76, "HSE06, relaxed": 5.05}, "of_which_the_images'_correction_in_r²SCAN_eV": 0.09}, {"charge": "0", "starting_structures": "34, of which 4 gave electrons to the conduction band", "trapped_electrons": {"of_the_highest_filled_level": "Ga with 3 O has 17% (and gains 0.62 e), Ga with 3 O has 14% (and gains 0.57 e)", "closest_of_those_metals": "Ga–Ga at 2.71 Å, against 3.65 in the perfect film"}, "film's_change": {"furthest_move": "Ga by 0.66 Å", "move_over_0.5_Å": "1 Ga and 1 O"}, "atoms_within_3.5_Å_xyz": "Ga 0.81 -0.47 0.81; Ga -1.40 0.66 -0.29; Zn 1.14 1.55 -0.81; O 1.58 -1.93 0.08; O 2.19 0.81 0.99; O -0.04 1.39 -2.29; O 0.28 -0.79 2.56; Zn -1.54 -1.30 1.92; O -2.58 0.10 1.05; O -2.34 -0.12 -1.78; O -1.86 2.47 -0.67; Ga -1.02 0.07 -3.08; O -0.87 -3.07 1.27; Zn 0.47 -3.42 -0.25; O 1.13 3.30 0.09", "trapped_electrons'_Kohn–Sham_level_eV": {"r²SCAN": -1.56, "HSE06": -2.4, "DD-PBE0": -3.56, "HISS": -3.1, "HSE06, relaxed": -2.35}, "formation_energy_eV": {"r²SCAN": 4.11, "HSE06": 3.97, "DD-PBE0": 4.07, "HISS": 4.37, "HSE06, relaxed": 3.96}, "a_lower_form_one_hop_away": {"hop": "the vacancy moves", "barrier_in_r²SCAN_eV": 1.12, "formation_energy_eV": {"r²SCAN": 3.89, "HSE06": 3.81, "DD-PBE0": 3.99, "HISS": 4.38, "HSE06, relaxed": 3.8}}}], "level_(+2/0)_from_the_conduction_edge_eV": {"r²SCAN": 0.14, "HSE06": -0.09, "DD-PBE0": -0.54, "HISS": -0.23, "HSE06, relaxed": -0.11}, "that_level_with_the_lower_forms_one_hop_away_eV": {"r²SCAN": 0.03, "HSE06": -0.17, "DD-PBE0": -0.58, "HISS": -0.23, "HSE06, relaxed": -0.19}, "stable_charge_at_the_conduction_edge,_before_any_hop": {"r²SCAN": "+2", "HSE06": "0", "DD-PBE0": "0", "HISS": "0", "HSE06, relaxed": "0"}, "those_methods_agree_on_it": false, "levels_with_every_charge_at_the_chosen_site_eV": {"(+2/0)": {"r²SCAN": 0.06, "HSE06": -0.2, "DD-PBE0": -0.67, "HISS": -0.4, "HSE06, relaxed": -0.22}, "(+2/+1)": {"r²SCAN": 0.86, "HSE06": 0.66, "DD-PBE0": 0.24, "HISS": 0.6, "HSE06, relaxed": 0.66}, "(+1/0)": {"r²SCAN": -0.75, "HSE06": -1.06, "DD-PBE0": -1.58, "HISS": -1.39, "HSE06, relaxed": -1.09}}, "correlation_energy_U_there,_the_second_electron's_level_less_the_first's_eV": {"r²SCAN": -1.61, "HSE06": -1.72, "DD-PBE0": -1.81, "HISS": -1.99, "HSE06, relaxed": -1.75}, "notes": ["At charge +2, the film doesn't go back once the defect is undone, but in r²SCAN stays 0.65 eV over where it began.", "At charge +1, in r²SCAN, the highest filled level lies over the conduction edge or within 0.6 eV of it, so in a larger cell the band may take its electrons."], "note_on_the_runs": "A run of rough relaxations has up to four, with the time of all and the steps of the longest.", "run_times": ["rough r²SCAN relaxations of a search, in our DFT code, 24 runs (161 to 162 atoms): 76 to 3,795 s each on 4 vCPUs (AMD EPYC, Intel Xeon).", "relaxations with a learned potential, and not DFT, 2 runs (161 atoms): 4 s each on one shared H100.", "rough r²SCAN relaxations of a search, in our DFT code, 17 runs (161 to 162 atoms): 9 to 37 s each on one H100.", "r²SCAN relaxation and single point, in our DFT code, 5 runs (161 to 162 atoms): 11 to 16 s each on one H100.", "single points in HSE06, DD-PBE0, HISS, with the search for lower states, in our DFT code, 4 runs (161 atoms): 35 to 124 s each on one H100.", "HSE06 relaxation and single point, in our DFT code, 4 runs (161 atoms): 19 to 53 s each on one H100.", "the molecule O₂ in each method, in our DFT code (2 atoms): 79 s on one H200.", "r²SCAN force constants by finite differences, in our DFT code (162 atoms): 339 s on 8 vCPUs (Intel Xeon).", "rough r²SCAN relaxations of a search, in our DFT code (162 atoms): 8 s on one H200.", "r²SCAN relaxation and single point, in our DFT code (162 atoms): 13 s on one H200.", "single points in HSE06, DD-PBE0, HISS, with the search for lower states, in our DFT code (162 atoms): 40 s on one H200.", "HSE06 relaxation and single point, in our DFT code (162 atoms): 18 s on one H200.", "single points in r²SCAN, HSE06, DD-PBE0, HISS, with the search for lower states, in our DFT code (162 atoms): 104 s on one H200.", "single points in HSE06, with the search for lower states, in our DFT code (162 atoms): 31 s on one H200."]}